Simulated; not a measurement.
{"pair": "O–Ca", "atomic_numbers": [8, 20], "series": ["Short-range repulsion between O and another atom", "Short-range repulsion between Ca and another atom"], "about": "The energy of two neutral atoms as they're pushed together, over that of the separate atoms in the same method. It sets how an ion scatters and slows in plasma etching, sputtering and implantation. Each value is that of the lowest electronic state found with the nuclei at rest. A real collision can be too fast to stay in that state, and can eject electrons, and in a solid the neighbours change the last few eV.", "method": "All-electron calculations in PySCF, spin-unrestricted, with scalar relativity (spin-free X2C), Gaussian nuclei, density fitting and no spin–orbit coupling. The basis is Dyall's uncontracted all-electron triple-zeta one, to which we added even-tempered diffuse functions, and d and f functions in its gaps. It has no counterpoise correction. Of the functionals, r²SCAN is the main one, and only ωB97M-V has a term for dispersion.", "search": "At each distance r²SCAN searched the spins and the numbers of filled σ, π, δ and φ orbitals, in the like double-zeta basis, with real orbitals and the symmetry C2v. It moved one electron at a time, tried the neighbouring distances' configurations and orbitals, and tried opposite spins on the two atoms. The other methods ranked up to twelve of its configurations within 2 eV of its lowest, in that basis. Its own lowest few and each of theirs were then run in the triple-zeta basis, where each method gives its lowest. They all start from r²SCAN's orbitals, so they can miss a state that it puts higher or lacks, as where Hartree–Fock would part the two spins further, or slide into another of the same symmetry. No solution's stability was tested, so one may be a saddle point, and too high. For each free atom, up to eight within 2 eV were run in every method. A d-block atom was also run from every high-spin filling of its s and d orbitals, and of their hybrids. Under about 100 eV, Hartree–Fock then made a like search of its own for the pair, and gives the lower of its two results. MP2 and CCSD(T) weren't run on that search's states.", "correlated_methods": "CCSD(T) is unrestricted MP2 in the triple-zeta basis, plus the difference between CCSD(T) and MP2 in the double-zeta one, without its highest empty orbitals. For the pair it's the lowest over the configurations that are lowest in r²SCAN, ωB97M-V or MP2. A run with an amplitude over 0.6 has broken down, and isn't counted, for the pair or for an atom. CCSD(T) also needs the same Hartree–Fock determinant in both bases. So under 100 eV it isn't given where a jump in the difference between their MP2 correlation energies suggests otherwise, as at about 0.2% of points. MP2 and CCSD(T) correlate all 28 electrons.", "formulas": "ZBL, Kr–C and Molière aren't calculations of this pair. They're the general screened Coulomb formulas that simulators of sputtering and implantation use, with the last two on Firsov's screening length, as in SDTrimSP's manual (Mutzke et al., report IPP 2019-02).", "numerical_checks": "A sample of 89 pairs was searched again, about twice as widely. Atoms with open d shells are the hardest to search, and there is one such atom in 39 of those pairs, and two in 14. Of the sample's 1845 distances, the second search was over 0.05 eV lower at 5 (at worst by 0.08 eV, for Mg–La at 2.2 Å, or 4% of its energy of 2.11 eV), and the first at 4 (at worst by 0.12 eV, for Br–Zr at 2 Å, or 7.1% of its energy of -1.67 eV). At 24 test geometries of 12 pairs, a much finer grid, exact integrals on the same density, and dropping fewer nearly dependent functions each moved r²SCAN's repulsion by at most 0.004 eV, and at most 0.7%.", "lab_check": "This sort of pair hasn't been checked against measurements, which we have only for pairs of noble gases. Pairs of noble gases missed our check against 26 curves of 14 pairs, which were fitted to the scattering of fast beams between 1954 and 1974, and mostly come from one review (Leonas, Sov. Phys. Usp. 15, 266 (1973)). At the middles of those curves, from 0.4 to 78 eV, r²SCAN's closest approach is off by a mean 5.4% (the mark was 5%, the signed mean is +3.7% and the worst 13%), CCSD(T)'s by 5.4% and the ZBL formula's by 9.7%. In its changes between pairs, of a mean 0.61 Å, r²SCAN is off by 21% (the mark was a third), with the right sign in 219 of the 222 over 0.1 Å.", "doubts": ["Some of these results are doubtful; see the notes after them."], "free_atoms_in_r²SCAN": {"O": {"spin": 2, "highest_filled_level_eV": -7.9}, "Ca": {"spin": 0, "highest_filled_level_eV": -3.83}}, "energies_eV": [{"distance_Å": 0.1, "r²SCAN": 11712.2, "LDA": 11701.6, "PBE0": 11712.2, "ωB97M-V": 11715.6, "Hartree–Fock": 11724.3, "MP2": 11714.1, "CCSD(T)": 11716.6, "ZBL": 11336.7, "Kr–C": 11718.9, "Molière": 11188.5}, {"distance_Å": 0.125, "r²SCAN": 8215.8, "LDA": 8204.6, "PBE0": 8215.4, "ωB97M-V": 8218.5, "Hartree–Fock": 8227.5, "MP2": 8218.3, "CCSD(T)": 8219.8, "ZBL": 7884.1, "Kr–C": 8170.6, "Molière": 7816.1}, {"distance_Å": 0.15, "r²SCAN": 6049.5, "LDA": 6038.5, "PBE0": 6049.3, "ωB97M-V": 6052.4, "Hartree–Fock": 6061.3, "MP2": 6052.8, "CCSD(T)": 6054.1, "ZBL": 5755.1, "Kr–C": 5987.6, "Molière": 5736.0}, {"distance_Å": 0.2, "r²SCAN": 3551.5, "LDA": 3542.0, "PBE0": 3551.3, "ωB97M-V": 3553.9, "Hartree–Fock": 3561.0, "MP2": 3554.2, "CCSD(T)": 3555.2, "ZBL": 3367.1, "Kr–C": 3546.9, "Molière": 3411.7}, {"distance_Å": 0.25, "r²SCAN": 2226.8, "LDA": 2218.7, "PBE0": 2226.6, "ωB97M-V": 2228.6, "Hartree–Fock": 2234.2, "MP2": 2228.5, "CCSD(T)": 2229.3, "ZBL": 2136.3, "Kr–C": 2288.2, "Molière": 2221.2}, {"distance_Å": 0.3, "r²SCAN": 1476.0, "LDA": 1468.6, "PBE0": 1475.9, "ωB97M-V": 1477.7, "Hartree–Fock": 1482.7, "MP2": 1477.5, "CCSD(T)": 1478.1, "ZBL": 1430.5, "Kr–C": 1560.2, "Molière": 1538.9}, {"distance_Å": 0.35, "r²SCAN": 1029.7, "LDA": 1023.0, "PBE0": 1029.8, "ωB97M-V": 1031.5, "Hartree–Fock": 1036.5, "MP2": 1031.4, "CCSD(T)": 1032.1, "ZBL": 996.5, "Kr–C": 1105.9, "Molière": 1115.3}, {"distance_Å": 0.4, "r²SCAN": 750.8, "LDA": 744.8, "PBE0": 751.0, "ωB97M-V": 752.5, "Hartree–Fock": 757.7, "MP2": 752.3, "CCSD(T)": 753.2, "ZBL": 715.9, "Kr–C": 807.0, "Molière": 835.9}, {"distance_Å": 0.45, "r²SCAN": 564.1, "LDA": 558.9, "PBE0": 564.4, "ωB97M-V": 565.8, "Hartree–Fock": 570.0, "MP2": 565.7, "CCSD(T)": 566.6, "ZBL": 527.2, "Kr–C": 602.3, "Molière": 642.7}, {"distance_Å": 0.5, "r²SCAN": 426.1, "LDA": 422.0, "PBE0": 426.4, "ωB97M-V": 427.7, "Hartree–Fock": 431.3, "MP2": 427.8, "CCSD(T)": 428.3, "ZBL": 396.4, "Kr–C": 458.0, "Molière": 503.8}, {"distance_Å": 0.6, "r²SCAN": 236.6, "LDA": 233.5, "PBE0": 236.9, "ωB97M-V": 238.0, "Hartree–Fock": 240.9, "MP2": 238.2, "CCSD(T)": 238.6, "ZBL": 235.4, "Kr–C": 276.7, "Molière": 323.1}, {"distance_Å": 0.7, "r²SCAN": 130.0, "LDA": 127.0, "PBE0": 130.1, "ωB97M-V": 130.8, "Hartree–Fock": 133.8, "MP2": 131.2, "CCSD(T)": 131.5, "ZBL": 147.1, "Kr–C": 175.1, "Molière": 215.4}, {"distance_Å": 0.8, "r²SCAN": 71.95, "LDA": 69.26, "PBE0": 72.11, "ωB97M-V": 72.63, "Hartree–Fock": 75.93, "MP2": 73.38, "CCSD(T)": 73.55, "ZBL": 95.46, "Kr–C": 114.9, "Molière": 147.3}, {"distance_Å": 0.9, "r²SCAN": 40.3, "LDA": 37.84, "PBE0": 40.46, "ωB97M-V": 40.92, "Hartree–Fock": 44.61, "MP2": 41.05, "CCSD(T)": 41.75, "ZBL": 63.81, "Kr–C": 77.66, "Molière": 102.7}, {"distance_Å": 1.0, "r²SCAN": 22.69, "LDA": 20.44, "PBE0": 22.87, "ωB97M-V": 23.26, "Hartree–Fock": 27.35, "MP2": 23.47, "CCSD(T)": 24.14, "ZBL": 43.67, "Kr–C": 53.72, "Molière": 72.52}, {"distance_Å": 1.1, "r²SCAN": 12.46, "LDA": 10.44, "PBE0": 12.68, "ωB97M-V": 13.02, "Hartree–Fock": 17.12, "MP2": 13.27, "CCSD(T)": 13.91, "ZBL": 30.46, "Kr–C": 37.87, "Molière": 51.78}, {"distance_Å": 1.2, "r²SCAN": 6.03, "LDA": 4.218, "PBE0": 6.336, "ωB97M-V": 6.633, "Hartree–Fock": 10.72, "MP2": 6.838, "CCSD(T)": 7.485, "ZBL": 21.6, "Kr–C": 27.11, "Molière": 37.29}, {"distance_Å": 1.3, "r²SCAN": 1.68, "LDA": 0.035, "PBE0": 2.088, "ωB97M-V": 2.364, "Hartree–Fock": 6.469, "MP2": 2.438, "CCSD(T)": 3.138, "ZBL": 15.54, "Kr–C": 19.65, "Molière": 27.05}, {"distance_Å": 1.4, "r²SCAN": -1.285, "LDA": -2.802, "PBE0": -0.793, "ωB97M-V": -0.531, "Hartree–Fock": 3.546, "MP2": -0.608, "CCSD(T)": 0.149, "ZBL": 11.33, "Kr–C": 14.4, "Molière": 19.74}, {"distance_Å": 1.5, "r²SCAN": -3.208, "LDA": -4.616, "PBE0": -2.651, "ωB97M-V": -2.405, "Hartree–Fock": 1.591, "MP2": -2.603, "CCSD(T)": -1.82, "ZBL": 8.351, "Kr–C": 10.63, "Molière": 14.48}], "closest_approach": {"about": "The turning point of a head-on collision with that energy in the centre-of-mass frame, by interpolating each method's energies.", "values": [{"energy_eV": 1, "distance_Å": {"r²SCAN": 1.32, "LDA": 1.273, "PBE0": 1.333, "ωB97M-V": 1.342, "MP2": 1.342, "CCSD(T)": 1.367, "ZBL": 2.309, "Kr–C": 2.345, "Molière": 2.412}, "formulas'_errors_in_%_of_r²SCAN's_distance": {"ZBL": 74.9, "Kr–C": 77.7, "Molière": 82.8}, "of_the_methods_but_Hartree–Fock": {"spread_in_%_of_r²SCAN's_distance": 7.1, "against_ZBL": "all stop the atoms closer together"}}, {"energy_eV": 3, "distance_Å": {"r²SCAN": 1.265, "LDA": 1.225, "PBE0": 1.275, "ωB97M-V": 1.282, "Hartree–Fock": 1.423, "MP2": 1.285, "CCSD(T)": 1.304, "ZBL": 1.864, "Kr–C": 1.941, "Molière": 2.028}, "formulas'_errors_in_%_of_r²SCAN's_distance": {"ZBL": 47.3, "Kr–C": 53.4, "Molière": 60.3}, "of_the_methods_but_Hartree–Fock": {"spread_in_%_of_r²SCAN's_distance": 6.2, "against_ZBL": "all stop the atoms closer together"}}, {"energy_eV": 10, "distance_Å": {"r²SCAN": 1.133, "LDA": 1.106, "PBE0": 1.137, "ωB97M-V": 1.142, "Hartree–Fock": 1.214, "MP2": 1.146, "CCSD(T)": 1.156, "ZBL": 1.44, "Kr–C": 1.521, "Molière": 1.621}, "formulas'_errors_in_%_of_r²SCAN's_distance": {"ZBL": 27.1, "Kr–C": 34.2, "Molière": 43.0}, "of_the_methods_but_Hartree–Fock": {"spread_in_%_of_r²SCAN's_distance": 4.4, "against_ZBL": "all stop the atoms closer together"}}, {"energy_eV": 30, "distance_Å": {"r²SCAN": 0.952, "LDA": 0.938, "PBE0": 0.953, "ωB97M-V": 0.955, "Hartree–Fock": 0.981, "MP2": 0.956, "CCSD(T)": 0.96, "ZBL": 1.104, "Kr–C": 1.169, "Molière": 1.268}, "formulas'_errors_in_%_of_r²SCAN's_distance": {"ZBL": 16.1, "Kr–C": 22.9, "Molière": 33.2}, "of_the_methods_but_Hartree–Fock": {"spread_in_%_of_r²SCAN's_distance": 2.3, "against_ZBL": "all stop the atoms closer together"}}, {"energy_eV": 100, "distance_Å": {"r²SCAN": 0.744, "LDA": 0.739, "PBE0": 0.744, "ωB97M-V": 0.745, "Hartree–Fock": 0.751, "MP2": 0.747, "CCSD(T)": 0.747, "ZBL": 0.789, "Kr–C": 0.835, "Molière": 0.907}, "formulas'_errors_in_%_of_r²SCAN's_distance": {"ZBL": 6.0, "Kr–C": 12.2, "Molière": 21.9}, "of_the_methods_but_Hartree–Fock": {"spread_in_%_of_r²SCAN's_distance": 1.0, "against_ZBL": "all stop the atoms closer together"}}, {"energy_eV": 300, "distance_Å": {"r²SCAN": 0.56, "LDA": 0.558, "PBE0": 0.56, "ωB97M-V": 0.561, "Hartree–Fock": 0.562, "MP2": 0.561, "CCSD(T)": 0.561, "ZBL": 0.552, "Kr–C": 0.583, "Molière": 0.618}, "formulas'_errors_in_%_of_r²SCAN's_distance": {"ZBL": -1.4, "Kr–C": 4.2, "Molière": 10.3}, "of_the_methods_but_Hartree–Fock": {"spread_in_%_of_r²SCAN's_distance": 0.6, "against_ZBL": "all stop the atoms farther apart"}}, {"energy_eV": 1000, "distance_Å": {"r²SCAN": 0.3544, "LDA": 0.3534, "PBE0": 0.3544, "ωB97M-V": 0.3546, "Hartree–Fock": 0.3554, "MP2": 0.3546, "CCSD(T)": 0.3547, "ZBL": 0.3495, "Kr–C": 0.3655, "Molière": 0.3683}, "formulas'_errors_in_%_of_r²SCAN's_distance": {"ZBL": -1.4, "Kr–C": 3.1, "Molière": 3.9}, "of_the_methods_but_Hartree–Fock": {"spread_in_%_of_r²SCAN's_distance": 0.4, "against_ZBL": "all stop the atoms farther apart"}}, {"energy_eV": 3000, "distance_Å": {"r²SCAN": 0.2174, "LDA": 0.2171, "PBE0": 0.2174, "ωB97M-V": 0.2175, "Hartree–Fock": 0.2177, "MP2": 0.2175, "CCSD(T)": 0.2175, "ZBL": 0.212, "Kr–C": 0.2182, "Molière": 0.2141}, "formulas'_errors_in_%_of_r²SCAN's_distance": {"ZBL": -2.5, "Kr–C": 0.4, "Molière": -1.5}, "of_the_methods_but_Hartree–Fock": {"spread_in_%_of_r²SCAN's_distance": 0.2, "against_ZBL": "all stop the atoms farther apart"}}]}, "momentum_transfer_cross_section": {"about": "The classical scattering integral of 1 − cos θ over the impact area, at that energy in the centre-of-mass frame, by our own quadrature. A calculated curve counts only where it's positive, so the pair's attraction is left out. The nuclear stopping is the energy that the moving atom loses to one at rest, integrated over the impact area, and so is that area times half its loss in a head-on collision. It's for the elements' mean masses, and leaves out electronic stopping.", "values": [{"energy_eV": 100, "area_Å²": {"r²SCAN": 2.05, "LDA": 2.02, "PBE0": 2.06, "ωB97M-V": 2.06, "MP2": 2.07, "CCSD(T)": 2.07, "ZBL": 2.44, "Kr–C": 2.73, "Molière": 3.25}, "formulas'_errors_in_%_of_r²SCAN's_area": {"ZBL": 18.6, "Kr–C": 33.1, "Molière": 58.0}, "nuclear_stopping": {"O on Ca": {"energy_in_the_laboratory_eV": 140, "eV_Å²": {"r²SCAN": 117.0, "ZBL": 139.0}}, "Ca on O": {"energy_in_the_laboratory_eV": 351, "eV_Å²": {"r²SCAN": 294.0, "ZBL": 348.0}}}}, {"energy_eV": 300, "area_Å²": {"r²SCAN": 1.22, "LDA": 1.21, "PBE0": 1.22, "ωB97M-V": 1.22, "MP2": 1.22, "CCSD(T)": 1.22, "ZBL": 1.25, "Kr–C": 1.4, "Molière": 1.62}, "formulas'_errors_in_%_of_r²SCAN's_area": {"ZBL": 2.2, "Kr–C": 14.4, "Molière": 32.5}, "nuclear_stopping": {"O on Ca": {"energy_in_the_laboratory_eV": 420, "eV_Å²": {"r²SCAN": 209.0, "ZBL": 213.0}}, "Ca on O": {"energy_in_the_laboratory_eV": 1052, "eV_Å²": {"r²SCAN": 523.0, "ZBL": 535.0}}}}, {"energy_eV": 1000, "area_Å²": {"r²SCAN": 0.559, "LDA": 0.556, "PBE0": 0.559, "ωB97M-V": 0.56, "MP2": 0.56, "CCSD(T)": 0.56, "ZBL": 0.532, "Kr–C": 0.589, "Molière": 0.628}, "formulas'_errors_in_%_of_r²SCAN's_area": {"ZBL": -4.9, "Kr–C": 5.3, "Molière": 12.2}, "nuclear_stopping": {"O on Ca": {"energy_in_the_laboratory_eV": 1399, "eV_Å²": {"r²SCAN": 319.0, "ZBL": 304.0}}, "Ca on O": {"energy_in_the_laboratory_eV": 3505, "eV_Å²": {"r²SCAN": 799.0, "ZBL": 760.0}}}}, {"energy_eV": 3000, "area_Å²": {"r²SCAN": 0.223, "LDA": 0.222, "PBE0": 0.223, "ωB97M-V": 0.223, "MP2": 0.223, "CCSD(T)": 0.223, "ZBL": 0.213, "Kr–C": 0.23, "Molière": 0.228}, "formulas'_errors_in_%_of_r²SCAN's_area": {"ZBL": -4.2, "Kr–C": 3.3, "Molière": 2.4}, "nuclear_stopping": {"O on Ca": {"energy_in_the_laboratory_eV": 4198, "eV_Å²": {"r²SCAN": 381.0, "ZBL": 365.0}}, "Ca on O": {"energy_in_the_laboratory_eV": 10515, "eV_Å²": {"r²SCAN": 955.0, "ZBL": 915.0}}}}]}, "electronic_states": {"about": "In r²SCAN. The screening is the energy as a share of the bare nuclei's repulsion. The spin is the excess of electrons with one spin over those with the other, or 2S. Where S² is well over S(S + 1), the determinant mixes several spin states, and its spin needn't be the true ground state's. Other methods' spins are given where their lowest configuration's differs. A dipole is positive if the second atom's end is. The next configuration's energy is over the lowest's, and is given only where one that was run lies within 1 eV. It has to differ in its numbers of σ, π, δ or φ electrons, or of doubly filled orbitals.", "values": [{"distance_Å": 0.1, "screening": 0.508, "electrons": "13 σ, 12 π, 3 δ", "spin": 2, "S²": 2.0, "highest_filled_level_eV": -2.03, "dipole_D": 2.61, "next_configuration_eV": 0.68, "starts_tried": 23}, {"distance_Å": 0.125, "screening": 0.446, "electrons": "14 σ, 12 π, 2 δ", "spin": 0, "S²": 1.0, "highest_filled_level_eV": -4.01, "dipole_D": 5.1, "spin_in_other_methods": {"LDA": 2, "PBE0": 2, "ωB97M-V": 2, "Hartree–Fock": 2, "MP2": 2, "CCSD(T)": 2}, "next_configuration_eV": 0.34, "starts_tried": 16}, {"distance_Å": 0.15, "screening": 0.394, "electrons": "14 σ, 12 π, 2 δ", "spin": 0, "S²": 1.0, "highest_filled_level_eV": -4.17, "dipole_D": 4.89, "spin_in_other_methods": {"LDA": 2, "PBE0": 2, "ωB97M-V": 2, "Hartree–Fock": 2, "MP2": 2, "CCSD(T)": 2}, "next_configuration_eV": 0.8, "starts_tried": 16}, {"distance_Å": 0.2, "screening": 0.308, "electrons": "14 σ, 12 π, 2 δ", "spin": 0, "S²": 1.0, "highest_filled_level_eV": -4.4, "dipole_D": 4.48, "spin_in_other_methods": {"LDA": 2, "PBE0": 2, "ωB97M-V": 2, "Hartree–Fock": 2, "MP2": 2, "CCSD(T)": 2}, "next_configuration_eV": 0.9, "starts_tried": 12}, {"distance_Å": 0.25, "screening": 0.242, "electrons": "14 σ, 12 π, 2 δ", "spin": 0, "S²": 1.0, "highest_filled_level_eV": -4.48, "dipole_D": 3.91, "spin_in_other_methods": {"LDA": 2, "PBE0": 2, "ωB97M-V": 2, "Hartree–Fock": 2, "MP2": 2, "CCSD(T)": 2}, "next_configuration_eV": 0.84, "starts_tried": 12}, {"distance_Å": 0.3, "screening": 0.192, "electrons": "14 σ, 12 π, 2 δ", "spin": 0, "S²": 1.0, "highest_filled_level_eV": -4.49, "dipole_D": 2.85, "spin_in_other_methods": {"LDA": 2, "PBE0": 2, "ωB97M-V": 2, "Hartree–Fock": 2, "MP2": 2, "CCSD(T)": 2}, "starts_tried": 13}, {"distance_Å": 0.35, "screening": 0.156, "electrons": "14 σ, 12 π, 2 δ", "spin": 0, "S²": 1.0, "highest_filled_level_eV": -4.39, "dipole_D": 1.26, "spin_in_other_methods": {"LDA": 2, "PBE0": 2, "ωB97M-V": 2, "Hartree–Fock": 2, "MP2": 2, "CCSD(T)": 2}, "starts_tried": 15}, {"distance_Å": 0.4, "screening": 0.13, "electrons": "14 σ, 12 π, 2 δ", "spin": 0, "S²": 1.0, "highest_filled_level_eV": -2.71, "dipole_D": -0.51, "spin_in_other_methods": {"LDA": 2, "PBE0": 2, "ωB97M-V": 2, "Hartree–Fock": 2, "MP2": 2, "CCSD(T)": 2}, "next_configuration_eV": 0.94, "starts_tried": 16}, {"distance_Å": 0.45, "screening": 0.11, "electrons": "14 σ, 12 π, 2 δ", "spin": 0, "S²": 1.0, "highest_filled_level_eV": -1.44, "dipole_D": -1.8, "spin_in_other_methods": {"LDA": 2, "PBE0": 2, "ωB97M-V": 2, "Hartree–Fock": 2, "MP2": 2, "CCSD(T)": 2}, "next_configuration_eV": 0.36, "starts_tried": 19}, {"distance_Å": 0.5, "screening": 0.0925, "electrons": "15 σ, 12 π, 1 δ", "spin": 2, "S²": 2.0, "highest_filled_level_eV": -2.93, "dipole_D": 0.56, "next_configuration_eV": 0.63, "starts_tried": 18}, {"distance_Å": 0.6, "screening": 0.0616, "electrons": "15 σ, 12 π, 1 δ", "spin": 2, "S²": 2.0, "highest_filled_level_eV": -2.47, "dipole_D": -0.2, "next_configuration_eV": 0.74, "starts_tried": 18}, {"distance_Å": 0.7, "screening": 0.0395, "electrons": "16 σ, 12 π", "spin": 0, "S²": 0.35, "highest_filled_level_eV": -2.56, "dipole_D": -0.19, "next_configuration_eV": 0.39, "starts_tried": 13}, {"distance_Å": 0.8, "screening": 0.025, "electrons": "16 σ, 12 π", "spin": 0, "S²": 0.19, "highest_filled_level_eV": -2.39, "dipole_D": -0.11, "next_configuration_eV": 0.6, "starts_tried": 12}, {"distance_Å": 0.9, "screening": 0.0157, "electrons": "16 σ, 12 π", "spin": 0, "S²": 0.0, "highest_filled_level_eV": -2.39, "dipole_D": 0.49, "next_configuration_eV": 0.85, "starts_tried": 12}, {"distance_Å": 1.0, "screening": 0.00985, "electrons": "16 σ, 12 π", "spin": 0, "S²": 0.0, "highest_filled_level_eV": -2.4, "dipole_D": 0.91, "starts_tried": 8}, {"distance_Å": 1.1, "screening": 0.00595, "electrons": "16 σ, 12 π", "spin": 0, "S²": 0.0, "highest_filled_level_eV": -2.46, "dipole_D": 1.28, "starts_tried": 8}, {"distance_Å": 1.2, "screening": 0.00314, "electrons": "16 σ, 12 π", "spin": 0, "S²": 0.0, "highest_filled_level_eV": -2.72, "dipole_D": 1.99, "starts_tried": 8}, {"distance_Å": 1.3, "screening": 0.000948, "electrons": "16 σ, 12 π", "spin": 0, "S²": 0.0, "highest_filled_level_eV": -3.14, "dipole_D": 3.25, "starts_tried": 8}, {"distance_Å": 1.4, "screening": -0.000781, "electrons": "16 σ, 12 π", "spin": 0, "S²": 0.0, "highest_filled_level_eV": -3.47, "dipole_D": 4.66, "starts_tried": 6}, {"distance_Å": 1.5, "screening": -0.00209, "electrons": "16 σ, 12 π", "spin": 0, "S²": 0.0, "highest_filled_level_eV": -3.65, "dipole_D": 5.92, "starts_tried": 6}]}, "convergence_with_the_basis": [{"distance_Å": 0.2, "r²SCAN_eV": {"double_zeta": 3567.7, "triple_zeta": 3551.5, "quadruple_zeta": 3550.2}, "triple_over_quadruple_in_%": 0.0}, {"distance_Å": 0.6, "r²SCAN_eV": {"double_zeta": 242.5, "triple_zeta": 236.6, "quadruple_zeta": 236.3}, "triple_over_quadruple_in_%": 0.1}, {"distance_Å": 1.0, "r²SCAN_eV": {"double_zeta": 23.91, "triple_zeta": 22.69, "quadruple_zeta": 22.61}, "triple_over_quadruple_in_%": 0.3}, {"distance_Å": 1.3, "r²SCAN_eV": {"double_zeta": 2.09, "triple_zeta": 1.68, "quadruple_zeta": 1.648}, "triple_over_quadruple_in_%": 1.9}], "against_VASP": {"about": "How close VASP's PAW files can come. These are other runs than those above: r²SCAN without spin and with Fermi smearing of 0.3 eV, for the pair and its atoms, so that both codes treat spin and occupations alike. The values are free energies. VASP had its PBE-made files, a cubic box of 11 Å and the stated cutoff. Its error is against PySCF with all electrons, and includes those of its frozen cores, its overlapping spheres, its cutoff and its box, and that of PySCF's basis. The box's reached 3.5% in tests with Cs, at 3 eV. VASP's error is given as a percentage only where the all-electron repulsion is over 3 eV. A null is a run that didn't converge or finish, as VASP's may not where its spheres overlap far.", "values": [{"distance_Å": 0.6, "all_electrons_eV": 235.0, "VASP_eV": {"O and Ca_pv at 400 eV": 268.9, "O and Ca_sv at 400 eV": 255.3, "O_h_GW and Ca_sv_GW at 900 eV": 280.9}, "error_in_%": {"O and Ca_pv at 400 eV": 14.4, "O and Ca_sv at 400 eV": 8.6, "O_h_GW and Ca_sv_GW at 900 eV": 19.6}}, {"distance_Å": 0.7, "all_electrons_eV": 128.2, "VASP_eV": {"O and Ca_pv at 400 eV": 170.4, "O and Ca_sv at 400 eV": 149.7, "O_h_GW and Ca_sv_GW at 900 eV": 157.5}, "error_in_%": {"O and Ca_pv at 400 eV": 32.9, "O and Ca_sv at 400 eV": 16.7, "O_h_GW and Ca_sv_GW at 900 eV": 22.8}}, {"distance_Å": 0.8, "all_electrons_eV": 70.17, "VASP_eV": {"O and Ca_pv at 400 eV": 108.5, "O and Ca_sv at 400 eV": 92.26, "O_h_GW and Ca_sv_GW at 900 eV": 84.71}, "error_in_%": {"O and Ca_pv at 400 eV": 54.6, "O and Ca_sv at 400 eV": 31.5, "O_h_GW and Ca_sv_GW at 900 eV": 20.7}}, {"distance_Å": 0.9, "all_electrons_eV": 38.54, "VASP_eV": {"O and Ca_pv at 400 eV": 68.09, "O and Ca_sv at 400 eV": 57.47, "O_h_GW and Ca_sv_GW at 900 eV": 44.66}, "error_in_%": {"O and Ca_pv at 400 eV": 76.7, "O and Ca_sv at 400 eV": 49.1, "O_h_GW and Ca_sv_GW at 900 eV": 15.9}}, {"distance_Å": 1.0, "all_electrons_eV": 20.93, "VASP_eV": {"O and Ca_pv at 400 eV": 41.56, "O and Ca_sv at 400 eV": 34.35, "O_h_GW and Ca_sv_GW at 900 eV": 23.45}, "error_in_%": {"O and Ca_pv at 400 eV": 98.6, "O and Ca_sv at 400 eV": 64.1, "O_h_GW and Ca_sv_GW at 900 eV": 12.0}}, {"distance_Å": 1.1, "all_electrons_eV": 10.72, "VASP_eV": {"O and Ca_pv at 400 eV": 23.91, "O and Ca_sv at 400 eV": 19.09, "O_h_GW and Ca_sv_GW at 900 eV": 11.83}, "error_in_%": {"O and Ca_pv at 400 eV": 123.1, "O and Ca_sv at 400 eV": 78.1, "O_h_GW and Ca_sv_GW at 900 eV": 10.4}}, {"distance_Å": 1.2, "all_electrons_eV": 4.31, "VASP_eV": {"O and Ca_pv at 400 eV": 11.74, "O and Ca_sv at 400 eV": 8.965, "O_h_GW and Ca_sv_GW at 900 eV": 4.772}, "error_in_%": {"O and Ca_pv at 400 eV": 172.3, "O and Ca_sv at 400 eV": 108.0, "O_h_GW and Ca_sv_GW at 900 eV": 10.7}}, {"distance_Å": 1.3, "all_electrons_eV": -0.021, "VASP_eV": {"O and Ca_pv at 400 eV": 3.634, "O and Ca_sv at 400 eV": 2.205, "O_h_GW and Ca_sv_GW at 900 eV": 0.132}}, {"distance_Å": 1.4, "all_electrons_eV": -2.98, "VASP_eV": {"O and Ca_pv at 400 eV": -1.289, "O and Ca_sv at 400 eV": -2.021, "O_h_GW and Ca_sv_GW at 900 eV": -2.947}}, {"distance_Å": 1.5, "all_electrons_eV": -4.903, "VASP_eV": {"O and Ca_pv at 400 eV": -4.066, "O and Ca_sv at 400 eV": -4.459, "O_h_GW and Ca_sv_GW at 900 eV": -4.905}}, {"distance_Å": 1.6, "all_electrons_eV": -6.04, "VASP_eV": {"O and Ca_pv at 400 eV": -5.541, "O and Ca_sv at 400 eV": -5.784, "O_h_GW and Ca_sv_GW at 900 eV": -6.046}}, {"distance_Å": 1.8, "all_electrons_eV": -6.782, "VASP_eV": {"O and Ca_pv at 400 eV": -6.508, "O and Ca_sv at 400 eV": -6.655, "O_h_GW and Ca_sv_GW at 900 eV": -6.781}}]}, "notes_on_the_results": {"doubts": ["At 0.8 Å a coupled-cluster amplitude is over 0.25, so one determinant describes the pair poorly, and MP2 and CCSD(T) are less sure there."]}, "run_times": ["a free atom's levels in PySCF, in r²SCAN and then Hartree–Fock, to choose its frozen core, 2 runs (1 atoms): 2 to 3 s each on 16 vCPUs (AMD EPYC).", "all-electron runs of a free atom in PySCF: a search of its configurations in r²SCAN, and then LDA, PBE0, ωB97M-V, Hartree–Fock, MP2 and CCSD(T), 2 runs (1 atoms): 5 to 37 s each on 16 vCPUs (AMD EPYC).", "all-electron runs of the pair at each distance in PySCF: a search of its configurations in r²SCAN, and then LDA, PBE0, ωB97M-V, Hartree–Fock, MP2 and CCSD(T) (2 atoms): 903 s on 16 vCPUs (AMD EPYC).", "a search of the pair's configurations, in all-electron Hartree–Fock in PySCF (2 atoms): 57 s on 16 vCPUs (AMD EPYC).", "all-electron r²SCAN single points without spin in PySCF, of the pair and its atoms (2 atoms): 31 s on 16 vCPUs (AMD EPYC)."]}